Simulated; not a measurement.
{"formula": "PdS2", "space_group": "C2/m", "property": "band gap", "method": {"name": "HSE06, without phonons or spin–orbit coupling, but for the values that name the coupling", "program": "our DFT code", "known_error": "In our tests on nine compounds of Pd, Pt or Ir without moments, none an oxide, fluoride or chloride, HSE06 missed the measured gap by 0.3 eV on average, either way."}, "notes": ["HSE06's band edges were sought on its k-mesh, at points where the ground state's bands lie at or near their edges, and where its own levels pointed to a narrower gap. So a place that symmetry doesn't fix is usually taken from those bands, and is only rough.", "Coordinates of k are in the reciprocal axes of the conventional cell."], "caution": "The crystal's structure or ground state is in some doubt; see the notes after the results.", "values": {"band_gap_eV": 0.86, "gap_type": "indirect", "valence_top_at": "near k = (0.67, 0, −0.47)", "conduction_bottom_at": "near k = (0.35, 0.14, −0.49)", "least_direct_gap_eV": 1.11, "least_direct_gap_at": "zone-boundary point k = (1, 0, −0.5)", "band_gap_with_spin_orbit_eV": 0.87}, "measured": ["Measured on PdS2 (Pbca): band gap 0.8 eV (powder, upper end of quoted experimental range 0.7-0.8 eV).", "Measured on PdS2 (Pbca): band gap 0.7 eV."], "structure": {"cell": {"a": 22.375, "b": 3.468, "c": 4.369, "beta": 92.12}, "sites": [["Pd", "2a", 0, 0, 0], ["Pd", "4i", 0.3317, 0, 0.4786], ["S", "4i", 0.1375, 0, 0.8437], ["S", "4i", 0.2013, 0, 0.2077], ["S", "4i", 0.4685, 0, 0.6698]], "relaxed_in": "r²SCAN+rVV10", "starting_structure": "a calculated one from the Alexandria database"}, "ground_state": {"method": "r²SCAN+rVV10", "program": "our DFT code", "energy_above_hull_meV_per_atom": 57, "band_gap_eV": 0.15, "magnetic_order": "none"}, "repeats": [{"of": "relaxation and ground state", "report": ["VASP relaxed PdS₂ again in r²SCAN+rVV10, from our DFT code's structure but with its own starting spins, with VASP's own PAW files and energies of the elements. Our DFT code's values are in brackets.", "It has space group C2/m, with a = 22.386 Å (22.375 Å), b = 3.467 Å (3.468 Å), c = 4.368 Å (4.369 Å), β = 92.09° (92.12°), and no atom shifted by more than 0.001 Å within the cell.", "Formation energy: −0.291 eV per atom (−0.286).", "Volume: 18.82 Å³ per atom (18.82).", "Gap in HSE06: 0.87 eV (0.86).", "Gap in r²SCAN+rVV10: 0.16 eV (0.15).", "For the gap, VASP ran HSE06 on a coarse k-mesh. Its gap is corrected by the change in our DFT code's from that mesh to the ground state's, which is under 0.01 eV."], "run_times": {"this_calculation": ["The learned potential PET-OMat, finite-difference Hessian to precondition DFT's relaxation, 2 runs (9 atoms): 7 s each on 4 vCPUs (Intel Xeon).", "Our DFT code, HSE06 single point with band energies (9 atoms, 20 k-points, bands at 3 k-points): 12 s on 16 vCPUs (AMD EPYC)."]}}, {"of": "a study of the band edges with spin–orbit coupling", "report": ["VASP calculated the crystal again in r²SCAN with spin–orbit coupling, self-consistently and with no atom moved. VASP's levels were taken at the k-points of our DFT code's edges. The bands without the coupling are our DFT code's.", "Band gap with the coupling: 0.17 eV, indirect, from a point near k = (0.5, 0, −0.33) to a point near k = (1, 0.37, 0). Here k is in the reciprocal axes of the conventional cell.", "Without the coupling, neither edge is a threefold level that lies clear of the other bands, so no split-off energy is given.", "The crystal has an inversion, which with time reversal keeps every level twofold, so no band's spins are split."]}], "notes_on_the_results": {"notes": ["At their nearest, the two edges' k-points lie 0.27 Å⁻¹ apart.", "The gap with spin–orbit coupling is HSE06's, plus the 0.01 eV that the coupling adds to the gap in r²SCAN on this structure.", "The remaining notes are on the crystal's structure and ground state.", "The crystal lies 57 meV per atom above another structure of this formula, a measured one (COD 2310589) in space group Pbca."]}, "run_times": {"this_property": ["Our DFT code, HSE06 single point with band energies (9 atoms, 100 k-points, bands at 7 k-points): 28 s on 16 vCPUs (AMD EPYC).", "Our DFT code, HSE06 single point (9 atoms, 100 k-points): 67 s on 16 vCPUs (AMD EPYC).", "Our DFT code, r²SCAN single point, 2 runs (9 atoms): 8 s (64 k-points) and 15 s (256 k-points) on 4 vCPUs (AMD EPYC).", "Our DFT code, r²SCAN single point with band energies (9 atoms, 144 k-points, bands at 216 k-points): 12 s on 16 vCPUs (AMD EPYC).", "Our DFT code, r²SCAN single point with band energies, 2 runs (9 atoms, 144 k-points): 12 s (bands at 15 k-points) and 13 s (bands at 59 k-points) on 4 vCPUs (AMD EPYC).", "Our DFT code, r²SCAN+SOC single point with band energies (9 atoms, 100 k-points, with a search for the band edges over many further k-points): 14 s on 16 vCPUs (AMD EPYC).", "Together these used 35 vCPU-minutes.", "Of these, the runs added for a study of the band edges with spin–orbit coupling (methods run: r²SCAN, r²SCAN+SOC) used 10 vCPU-minutes.", "A calculation may also rest on runs that weren't added for it."]}}